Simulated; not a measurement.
{"formula": "Sc4MgRhIr2", "space_group": "R-3m", "property": "Mössbauer parameters", "of": {"nucleus": "193Ir"}, "method": {"name": "r²SCAN", "program": "dft", "known_error": "These runs use's own PAW data, which differ from the ground state's."}, "notes": ["Spin–orbit coupling is left out, which can move the gradients at and beside Ir. In our tests it moved some heavy elements' by next to nothing, and Bi's in Bi₂Se₃ by over half."], "structure": {"cell": {"a": 4.61, "c": 22.766}, "sites": [["Sc", "6c", 0, 0, 0.129], ["Sc", "6c", 0, 0, 0.38], ["Mg", "3a", 0, 0, 0], ["Rh", "3b", 0, 0, 0.5], ["Ir", "6c", 0, 0, 0.2521]], "relaxed_in": "r²SCAN", "starting_structure": "a calculated one from the Alexandria database"}, "values": {"sites": {"Ir": {"isomer_shift_mm_per_s": 1.71, "quadrupole_splitting_mm_per_s": -0.48, "Vzz_1e21_V_per_m2": -3.13, "asymmetry": 0, "Vzz_axis": "along c (towards a neighbouring Sc)"}}}, "ground_state": {"method": "r²SCAN", "program": "dft", "energy_above_hull_meV_per_atom": 0, "magnetic_order": "none"}, "notes_on_the_results": {"notes": ["The parameters are for atoms at rest. Velocities are for the γ ray of 73 keV. The splitting has the sign of eQVzz, for the ground level's tabulated quadrupole moment Q of +751 mb (Stone, IAEA, INDC(NDS)-0833, 2021).", "By Löwdin's projections in the DFT code, Ir's d orbitals hold 8.16 electrons, and dxy + dx²−y² − (dxz + dyz)/2 − dz² is 0.00, with z along the axis of Vzz. These counts move charge from anions to cations, so they compare only between sites with like neighbours, and to about 0.03 electron. A positive imbalance makes Vzz more positive, but uneven p orbitals, which aren't counted, often outweigh it.", "The isomer shift is against Ir metal, from the density at the nucleus by a straight line that is fitted to the measured shifts of 7 sites. So few sites make the known error itself unsure, and five of them are complex ions, which we calculated in salts of our own choice."]}, "run_times": {"this_property": ["r²SCAN single point with electric field gradients (8 atoms, 2,916 k-points): 1.7 min on 4 vCPUs (Intel Xeon).", "r²SCAN single point with electric field gradients on a coarser k-mesh as a check (8 atoms, 1,372 k-points): 1.8 min on 4 vCPUs (Intel Xeon).", "r²SCAN single point (8 atoms, 784 k-points): 19 s on 4 vCPUs (AMD EPYC).", "Together these used 15 vCPU-minutes."]}}